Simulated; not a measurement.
{"formula": "LaCuO2", "space_group": "R-3m", "property": "the optical frequencies, with the atoms that move in each", "method": {"name": "lattice dynamics at Γ, starting from the crystal as relaxed in revPBE+D3", "program": "our DFT code", "run_in": "revPBE+D3", "as_run": ["Our DFT code calculated the vibrations at Γ by perturbation theory in revPBE+D3, for the relaxed crystal."], "in_general": "The harmonic frequencies at the zone centre of the primitive cell are calculated in the ground state's own method and magnetic order, for a metal or an insulator. They leave out the longitudinal shift, anharmonicity and the rest of the zone, so they can't show that a crystal is stable. Against 15 or more crystals' measurements, r²SCAN's and HSE06's highest frequency was typically 2 or 3% off, more if soft. Our DFT code gives the force constants, or VASP the forces on displaced atoms, from which our own scripts take them. The scripts impose the crystal's symmetry and the acoustic sum rule, and find the modes."}, "notes": ["Our DFT code calculated the vibrations at Γ by perturbation theory in revPBE+D3, for the relaxed crystal."], "values": {"lowest_optical_vibration_at_Γ_in_cm⁻¹": 109, "highest_vibration_at_Γ_without_the_longitudinal_shift_in_cm⁻¹": 631}, "structure": {"cell": {"a": 3.826, "c": 17.053}, "sites": [["La", "3a", 0, 0, 0], ["Cu", "3b", 0, 0, 0.5], ["O", "6c", 0, 0, 0.3937]], "relaxed_in": "revPBE+D3", "starting_structure": "a measured one from the Crystallography Open Database"}, "notes_on_the_results": {"notes": ["Optical vibrations at Γ in cm⁻¹, each with the element that has the largest share of its kinetic energy: 109 (×2, 69% Cu), 194 (43% Cu), 276 (×2, 86% O), 296 (×2, 100% O), 597 (70% O), 631 (100% O). In a polar crystal these are the transverse frequencies.", "Each element's frequency in cm⁻¹, if one of its atoms moved in every primitive cell, all in step, with the other atoms held, as a root mean square over sites and directions: La 112, Cu 221 and O 400. That leaves out the forces between an atom and its own copies, the nearest 3.8 Å away, so an atom that moved alone could be far faster. The root mean square of all the frequencies at Γ, with the three acoustic ones as zero, is 309 cm⁻¹."]}, "run_times": {"this_calculation": ["Our DFT code, revPBE+D3 DFPT Γ-point phonons with their ground state (4 atoms, 196 k-points): 11 s on 4 vCPUs (AMD EPYC)."]}}